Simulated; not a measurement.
{"defect": "interstitial H", "place": "0.5 Å into the Si from interface 1, Si(001) under SiO₂", "stack": "SiO₂ on Si(001)", "series": ["interstitial H in a stack of SiO₂ on Si(001), by its depth at interface 1, Si(001) under SiO₂"], "model": "The clean cell has 258 atoms and is 12.2 × 12.2 Å in the plane. It repeats 18 Å of Si and 12 Å of amorphous SiO₂, with no vacuum. In the plane the Si has r²SCAN's lattice constant (a = 5.444 Å). The film is one small, fully bonded network of about 2.3 g/cm³, which stands in for the glass. The channel's atoms with one, two and three bonds to O number 2, 6 and 2 at interface 1, and 4, 5 and 2 at interface 2. The cell is one of 48 networks that were annealed by switching bonds under a model of springs, with six H atoms on chosen sorts of site. The learned potential PET-MAD relaxed the lowest, and r²SCAN chose among eight for a low energy, a clean gap, a small field in the channel and a usual density. The cell was aged until 47 anneals and pushes with PET-MAD proposed nothing that r²SCAN put 0.01 eV lower. r²SCAN then relaxed its atoms and its period. A real interface has many local structures, and this is only one.", "method": "Plane-wave PAW DFT in our DFT code, with waves that fade out about a cutoff of 510 eV and end at 561, the one k-point (¼, ¼, ¼) and 0.01 eV of Gaussian smearing. The meta-GGA r²SCAN and the screened hybrid HSE06 each relaxed all the atoms, at a fixed lattice. The learned potential PET-MAD, which knows no charge, relaxed 68 starts near this site and proposed 27 forms. Rough neutral single points, and then the relaxed states' orbitals, suggested which charges could be stable with the Fermi level between about -1.6 and 2.7 eV on HSE06's scale below. No charge past ±4 was tried, nor past ±2 in a cell that differs from the clean one only by an O atom or an added H. r²SCAN relaxed the likeliest forms, and some that were built by rule, with the charge +1, 0 or −1. In each charge that it held, it also relaxed any new form among the lowest two that another learned potential found from those forms and 32 or more distortions. That search had two rounds, whose starts and forms are counted together, repeats included. The second had more and other distortions, and handed up to twice as many forms to r²SCAN. HSE06 relaxed the lowest of them and further starts, with the charge +1, 0 or −1. Each charge's lowest state was then solved again, in every functional, with a free spin and a search for lower electronic states. A charge counts only if it stays at the defect. Its periodic images are removed by this study's own solution of Komsa and Pasquarello's model, with a Gaussian charge and a fitted dipole between layers of calculated permittivity, lined up at the far atoms. As a check, HSE06 relaxed each state again in a cell of twice the area, without that search. A layer's band edges are calculated apart, in the same functional on a k-mesh, and lined up by the potential at its inner atoms. They are the bulk material's, and lack a thin layer's confinement, though a monolayer's are those of the lone sheet. A crystal's have r²SCAN's shift from spin–orbit coupling, which nothing else has, and a glass's lie in the tails of its bands. No energy has vibrations or temperature.", "known_errors": "Against 10 measured levels of dangling bonds at Si and SiC under SiO₂, HSE06 was 0.58 eV off on average (28% of the gap). That failed our check, as it did no better between like cases than predicting no change. On Si its +1/0 levels were on average 0.31 eV too low (28%), and its 0/−1 levels 0.13 eV too high (12%). On SiC those of a C adatom over a second-layer C, which may not be the measured centre, were 2.01 eV too high (62%). Against 46 measured levels of main-group defects in bulk crystals, placed in the middle of such stacks' channels, HSE06 gave a value for 43, and was 0.13 eV off on average (7% of the gap). That missed our marks, but beat predicting no change between like cases. Against 24 measured levels of transition metals placed likewise, HSE06 was 0.18 eV off on average (13% of the gap). That passed our check. Against 9 measured levels in insulators, which are less surely assigned, HSE06 gave a value for 7, and was 0.54 eV off on average (8% of the insulator's calculated gap), mostly too low. That missed our marks, but beat predicting no change between like cases. Against 36 measured valence offsets at insulators, HSE06 was 0.73 eV off on average (36% of their size), mostly too low. That missed our marks, but beat predicting no change between like cases. HSE06's isotropic hyperfine couplings were a median of 22% from 9 measured ones. That missed our marks, but beat predicting no change between like cases. This stack's HSE06 barrier for holes from Si into amorphous SiO₂, as a mean over its interfaces, is 0.74 eV (17%) under the median of 4 laboratories' measurements. This stack's HSE06 barrier for electrons from the valence edge of Si into amorphous SiO₂, as a mean over its interfaces, is 0.49 eV (12%) under the median of 2 laboratories' measurements. A 4×4 k-mesh moved r²SCAN's formation energies of seven defects by up to 0.03 eV (about 1%) in a stack on Si that is 12 Å wide, and a Si vacancy's by 0.18 eV (about 5%) in one of 11 Å. The search for forms had one round unless the method says two, and it can miss a lower one, above all in a glass. After one round, a harder search put some charge over 0.1 eV lower in r²SCAN in 18 of 70 random defects, by 0.55 eV on average (19% of those formation energies) and up to 1.3. After two, a third round did so in 8 of 50 others, by 0.47 eV on average (23% of those formation energies) and up to 1.0. A state with fewer than two unpaired electrons had our DFT code's light search for lower electronic states, and its standard one lowered none of 180 such states. In 139 defects, VASP's r²SCAN levels on the same structures differed by 0.02 eV on average (0.8% of the first layer's HSE06 gap).", "notes": ["In charge +1 it lies 1.7 Å into the Si from interface 1, Si(001) under SiO₂.", "In charge −1 it lies 1.7 Å into the Si from interface 1, Si(001) under SiO₂."], "conventions": "Edges, levels and orbitals count from each functional's own valence edge of Si, where that layer comes nearest to the defect. A formation energy has the Fermi level there, and exchanges atoms with H₂ molecules. Atoms keep their numbers in the clean stack. The near atoms' places count from the defect's centre, with z across the layers. Each is at its periodic image nearest that, so a bond may cross the cell's edge. An IAO charge is an atom's charge in our DFT code's intrinsic atomic orbitals. A distortion includes any shift of whole layers against each other, which so small a cell can exaggerate.", "band_edges_eV": {"HSE06": {"Si": {"valence": 0.0, "conduction": 1.13}, "amorphous SiO₂": {"valence": -3.6, "conduction": 3.87}}, "HISS": {"Si": {"valence": 0.0, "conduction": 1.41}, "amorphous SiO₂": {"valence": -4.1, "conduction": 4.45}}, "TASK": {"Si": {"valence": 0.0, "conduction": 1.0}, "amorphous SiO₂": {"valence": -3.39, "conduction": 5.1}}, "r²SCAN": {"Si": {"valence": 0.0, "conduction": 0.76}, "amorphous SiO₂": {"valence": -3.01, "conduction": 3.35}}, "G₀W₀ from HSE06, in the bulk crystal, on HSE06's scale, with no like correction to the defect's levels": {"known_error": "G₀W₀'s edges aren't shown to be better than the hybrids'. It has no vertex terms or vibrations, its gap of Si is 1.41 eV, or 26% over the 1.12 measured at room temperature, and a start from r²SCAN made seven crystals' gaps 6 to 15% narrower.", "Si": {"valence": -0.55, "conduction": 0.86}}}, "lowest held charges as the Fermi level rises through the gap of Si": {"HSE06": ["+1", "0", "−1"], "HISS": ["+1", "0", "−1"], "TASK": ["+1", "0", "−1"], "r²SCAN": ["+1", "0", "−1"]}, "charge_transition_levels": [{"charges": "+1/0", "eV": {"HSE06": 0.79, "HISS": 0.96, "TASK": 0.64, "r²SCAN": 0.5}, "against Si": {"in the gap": ["HSE06", "HISS", "TASK", "r²SCAN"]}, "in_HSE06": {"both_charges_can_be_the_lowest": true, "mass_weighted_distortion_angstrom_root_u": 8.4, "note": "The two charges differ in their bonds, so the distortion and any relaxation energy include that rebonding, which may have a barrier.", "from the edges of Si, eV": {"over_valence": 0.79, "under_conduction": 0.33}, "from the edges of amorphous SiO₂, eV": {"over_valence": 4.39, "under_conduction": 3.08}, "at the fixed atoms of charge 0": {"vertical_level_eV": 0.05, "relaxation_energy_eV": 0.74}, "eV in a cell of twice the area": 0.8}}, {"charges": "0/−1", "eV": {"HSE06": 0.84, "HISS": 1.19, "TASK": 0.68, "r²SCAN": 0.66}, "against Si": {"in the gap": ["HSE06", "HISS", "TASK", "r²SCAN"]}, "in_HSE06": {"both_charges_can_be_the_lowest": true, "mass_weighted_distortion_angstrom_root_u": 7.1, "note": "The two charges differ in their bonds, so the distortion and any relaxation energy include that rebonding, which may have a barrier.", "from the edges of Si, eV": {"over_valence": 0.84, "under_conduction": 0.28}, "from the edges of amorphous SiO₂, eV": {"over_valence": 4.44, "under_conduction": 3.03}, "at the fixed atoms of charge 0": {"vertical_level_eV": 1.28, "relaxation_energy_eV": 0.44}, "eV in a cell of twice the area": 0.84}}], "U = E(q+1) + E(q−1) − 2E(q), in eV, by q": {"0": {"HSE06": 0.05, "HISS": 0.22, "TASK": 0.05, "r²SCAN": 0.16}}, "charge_states": [{"charge": "+1", "formation_energy_eV": {"HSE06": 0.58, "HISS": 0.38, "r²SCAN": 0.77}, "in_HSE06": {"net_spin_moment_mu_B": 0, "atoms": [{"atom": "H259", "bonds_angstrom": {"Si116": 1.593, "Si122": 1.621}, "bond_angles_degrees": [149.2], "iao_charge": -0.17}, {"atom": "Si116", "bonds_angstrom": {"H259": 1.593, "Si103": 2.326, "Si105": 2.334, "Si127": 2.357}, "bond_angles_degrees": [93.6, 103.0, 105.6, 111.3, 113.8, 128.5], "iao_charge": 0.14, "iao_charge_in_the_clean_stack": -0.17}, {"atom": "Si122", "bonds_angstrom": {"O182": 1.594, "O183": 1.612, "H259": 1.621, "Si111": 2.288}, "bond_angles_degrees": [96.6, 102.2, 106.8, 112.3, 114.2, 121.1], "iao_charge": 1.29, "iao_charge_in_the_clean_stack": 1.07}], "new_bonds_angstrom": {"Si116–H259": 1.59, "Si122–H259": 1.62}, "broken_bonds_angstrom": {"Si116–Si122": 3.1}, "largest_move_of_a_host_atom_angstrom": {"within 5 Å": 0.38, "beyond": 0.08}, "included_correction_for_periodic_images_eV": 0.07, "near_atoms_angstrom": {"H132": [1.09, -0.23, 0.23], "Si125": [0.58, 0.98, -0.48], "Si114": [-1.2, 0.27, -1.89], "Si131": [0.41, 2.67, 1.2], "O196": [-2.64, -1.31, 0.67], "O207": [-0.49, -2.43, 1.74], "Si121": [-3.02, -0.3, -0.56], "O251": [0.04, 2.07, 2.67], "Si115": [2.27, 1.55, -2.0], "O189": [-3.28, 1.15, 0.13], "Si104": [-0.64, -1.6, -3.21], "Si166": [-2.1, -2.54, 1.56], "Si148": [0.91, -3.29, 1.74], "O183": [-0.75, 3.76, 0.79], "Si113": [-0.08, -3.51, -1.87], "Si124": [1.85, -3.55, -0.48], "H259": [0.26, 4.57, -1.25], "Si122": [-1.18, 4.64, -0.5], "Si105": [1.74, 3.32, -3.42], "Si111": [-2.75, 3.89, -1.98], "Si116": [1.35, 5.26, -2.18], "O182": [-1.32, -5.97, -0.2], "Si103": [0.43, -5.18, -3.42], "Si127": [2.82, -5.8, -0.71]}}, "change of HSE06's formation energy in a cell of twice the area, eV": -0.01, "higher_forms_without_the_electronic_search": {"r²SCAN": [{"eV_higher": 0.11, "net_spin_moment_mu_B": 0, "new_bonds_angstrom": {"Si111–H259": 1.59, "Si122–H259": 1.59}, "broken_bonds_angstrom": {"Si111–Si122": 2.99}}, {"eV_higher": 0.18, "net_spin_moment_mu_B": 0, "new_bonds_angstrom": {"Si114–H259": 1.7, "Si125–H259": 1.6}, "broken_bonds_angstrom": {"Si114–Si125": 3.14}}, {"eV_higher": 0.24, "net_spin_moment_mu_B": 0, "new_bonds_angstrom": {"Si102–H259": 1.65, "Si114–H259": 1.6}, "broken_bonds_angstrom": {"Si102–Si114": 3.24}}, {"eV_higher": 0.27, "net_spin_moment_mu_B": 0, "new_bonds_angstrom": {"Si102–H259": 1.66, "Si111–H259": 1.59}, "broken_bonds_angstrom": {"Si102–Si111": 3.09}}, {"eV_higher": 0.34, "net_spin_moment_mu_B": 0, "new_bonds_angstrom": {"Si104–H259": 1.64, "Si114–H259": 1.58}, "broken_bonds_angstrom": {"Si104–Si114": 3.1}}, {"eV_higher": 1.39, "net_spin_moment_mu_B": 0, "new_bonds_angstrom": {"Si114–O189": 1.61, "Si114–H259": 1.65, "Si121–Si158": 2.33, "Si125–H259": 1.58}, "broken_bonds_angstrom": {"Si114–Si121": 3.08, "Si114–Si125": 3.02, "Si158–O189": 3.18}}]}}, {"charge": "0", "formation_energy_eV": {"HSE06": 1.37, "HISS": 1.35, "r²SCAN": 1.27}, "in_HSE06": {"net_spin_moment_mu_B": 1, "atoms": [{"atom": "H259", "bonds_angstrom": {"Si125": 1.486}, "iao_charge": -0.08}, {"atom": "Si114", "bonds_angstrom": {"Si121": 2.307, "Si104": 2.307, "Si102": 2.33}, "bond_angles_degrees": [108.5, 111.5, 119.8], "iao_charge": -0.12, "iao_charge_in_the_clean_stack": -0.07}, {"atom": "Si125", "bonds_angstrom": {"H259": 1.486, "H132": 1.487, "Si131": 2.335, "Si115": 2.343}, "bond_angles_degrees": [103.1, 105.6, 105.7, 108.6, 113.2, 119.3], "iao_charge": 0.1, "iao_charge_in_the_clean_stack": 0.0}], "new_bonds_angstrom": {"Si125–H259": 1.49}, "broken_bonds_angstrom": {"Si114–Si125": 3.42}, "largest_move_of_a_host_atom_angstrom": {"within 5 Å": 1.37, "beyond": 0.15}, "hirshfeld_spins": {"Si114": 0.48}, "hyperfine_couplings_MHz": [{"atom": "Si114", "isotope": "Si-29", "isotropic": -243.0, "principal_values": [-376.2, -176.9, -176.0]}, {"atom": "Si125", "isotope": "Si-29", "isotropic": -70.4, "principal_values": [-76.8, -68.4, -66.1]}, {"atom": "Si91", "isotope": "Si-29", "isotropic": -38.1, "principal_values": [-49.0, -33.2, -32.2]}, {"atom": "H259", "isotope": "H-1", "isotropic": 29.1, "principal_values": [22.6, 26.0, 38.6]}], "localised_orbitals": [{"eV": 0.07, "spin": "up", "filling": 1.0, "share_on_the_near_atoms": 0.49, "largest_shares": {"Si114": 0.3, "Si91": 0.05}}], "included_correction_for_periodic_images_eV": 0.0, "near_atoms_angstrom": {"H259": [0.0, 0.0, 0.0], "Si125": [1.15, 0.94, 0.02], "H132": [2.22, 0.24, 0.79], "Si114": [-1.38, 0.19, -2.16], "O196": [-2.6, -1.33, 0.59], "O207": [-0.49, -2.46, 1.73], "Si121": [-3.02, -0.31, -0.61], "Si131": [0.57, 2.8, 1.3], "Si115": [2.22, 1.49, -1.99], "O189": [-3.26, 1.12, 0.12], "O251": [0.05, 2.24, 2.76], "Si166": [-2.09, -2.55, 1.52], "Si104": [-0.69, -1.7, -3.3], "Si148": [0.92, -3.3, 1.71], "O183": [-0.57, 3.75, 0.63], "Si113": [-0.13, -3.55, -1.88], "Si124": [1.82, -3.59, -0.52], "Si102": [-2.03, 2.08, -3.34]}}, "change of HSE06's formation energy in a cell of twice the area, eV": 0.0, "higher_forms_without_the_electronic_search": {"HSE06": [{"eV_higher": 0.28, "net_spin_moment_mu_B": 1, "new_bonds_angstrom": {"Si122–H259": 1.53}, "broken_bonds_angstrom": {"Si116–Si122": 3.2}}], "r²SCAN": [{"eV_higher": 0.27, "net_spin_moment_mu_B": 1, "new_bonds_angstrom": {"Si116–H259": 1.82, "Si122–H259": 1.54}, "broken_bonds_angstrom": {"Si116–Si122": 3.19}}, {"eV_higher": 0.52, "net_spin_moment_mu_B": 1, "new_bonds_angstrom": {"Si114–H259": 1.59}}, {"eV_higher": 0.57, "net_spin_moment_mu_B": 1, "new_bonds_angstrom": {"Si122–H259": 1.66}}, {"eV_higher": 0.67, "net_spin_moment_mu_B": 1, "new_bonds_angstrom": {"Si94–H259": 1.66}}]}}, {"charge": "−1", "formation_energy_eV": {"HSE06": 2.21, "HISS": 2.54, "r²SCAN": 1.93}, "in_HSE06": {"net_spin_moment_mu_B": 0, "atoms": [{"atom": "H259", "bonds_angstrom": {"Si122": 1.682}, "iao_charge": -0.29}], "new_bonds_angstrom": {"Si122–H259": 1.68}, "largest_move_of_a_host_atom_angstrom": {"within 5 Å": 0.27, "beyond": 0.18}, "included_correction_for_periodic_images_eV": 0.08, "near_atoms_angstrom": {"H132": [1.04, -0.2, 0.17], "Si125": [0.54, 1.07, -0.48], "Si114": [-1.2, 0.3, -1.9], "Si131": [0.43, 2.72, 1.22], "O207": [-0.49, -2.45, 1.74], "O196": [-2.66, -1.42, 0.58], "Si121": [-3.01, -0.34, -0.6], "H259": [-0.24, 3.0, -1.29], "Si115": [2.25, 1.57, -2.0], "O251": [0.03, 2.1, 2.7], "O189": [-3.28, 1.07, 0.17], "Si104": [-0.65, -1.6, -3.19], "Si166": [-2.09, -2.61, 1.51], "Si148": [0.92, -3.28, 1.71], "Si113": [-0.11, -3.53, -1.87], "O183": [-0.62, 3.9, 0.83], "Si124": [1.84, -3.58, -0.51], "Si122": [-0.78, 4.49, -0.74]}}, "change of HSE06's formation energy in a cell of twice the area, eV": 0.0, "higher_forms_without_the_electronic_search": {"HSE06": [{"eV_higher": 0.1, "net_spin_moment_mu_B": 0, "new_bonds_angstrom": {"Si125–H259": 1.48}, "broken_bonds_angstrom": {"Si114–Si125": 3.12}}], "r²SCAN": [{"eV_higher": 0.06, "net_spin_moment_mu_B": 0, "new_bonds_angstrom": {"Si125–H259": 1.48}, "broken_bonds_angstrom": {"Si114–Si125": 3.12}}, {"eV_higher": 0.15, "net_spin_moment_mu_B": 0, "new_bonds_angstrom": {"Si102–H259": 1.68}}, {"eV_higher": 0.32, "net_spin_moment_mu_B": 0, "new_bonds_angstrom": {"Si114–H259": 1.65}}, {"eV_higher": 0.39, "net_spin_moment_mu_B": 0, "new_bonds_angstrom": {"Si94–H259": 1.69}}, {"eV_higher": 0.8, "net_spin_moment_mu_B": 0, "new_bonds_angstrom": {"Si102–H259": 1.63, "Si114–H259": 1.83}, "broken_bonds_angstrom": {"Si102–Si114": 3.46}}]}}], "agreement_of_the_functionals": {"formation_energies_of_one_sign": "3 of 3"}, "run_times": ["r²SCAN relaxation in our DFT code, 31 runs (258 to 259 atoms): 66 to 802 s each on 16 vCPUs (AMD EPYC, AMD EPYC 9755, Intel Xeon, Intel Xeon 6975P-C).", "search of the defect's forms with the learned potential PET-MAD, 2 runs (259 atoms): 419 to 439 s each on 16 vCPUs (AMD EPYC, Intel Xeon).", "r²SCAN single point with a search for lower states in our DFT code, 4 runs (258 to 259 atoms): 119 to 269 s each on 16 vCPUs (AMD EPYC, Intel Xeon).", "r²SCAN rough single points on the proposed forms in our DFT code, 8 runs (259 atoms): 43 to 155 s each on 16 vCPUs (AMD EPYC, Intel Xeon).", "relaxations with a learned potential, and not DFT, 6 runs (259 atoms): 7 to 17 s each on one shared H100.", "HSE06 relaxation in our DFT code, 4 runs (258 to 517 atoms): 20 to 79 s each on one H100.", "HSE06 single point with a search for lower states in our DFT code (258 atoms): 34 s on one H200.", "HSE06 relaxation in our DFT code, 6 runs (259 atoms): 341 to 1,018 s each on 16 vCPUs (AMD EPYC, AMD EPYC 9755, Intel Xeon 6975P-C).", "HSE06 single point with a search for lower states in our DFT code, 5 runs (259 atoms): 516 to 1,075 s each on 32 vCPUs (AMD EPYC, AMD EPYC 9755, Intel Xeon).", "HISS single point with a search for lower states in our DFT code, 3 runs (259 atoms): 568 to 934 s each on 32 vCPUs (AMD EPYC, AMD EPYC 9755).", "HISS single point with a search for lower states in our DFT code (258 atoms): 60 s on one H200.", "TASK single point with a search for lower states in our DFT code, 4 runs (258 to 259 atoms): 103 to 334 s each on 16 vCPUs (AMD EPYC, AMD EPYC 9755, Intel Xeon 6975P-C, Intel Xeon Platinum 8488C).", "HSE06 relaxation in our DFT code (516 atoms): 35 s on one H200."]}